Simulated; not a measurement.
{"conductor": "Mo (bcc)", "boundary": "Σ13 (510)[001] symmetric tilt boundary", "disorientation_deg": 22.6, "guest": "Ag", "series": ["The resistance that guests add to the Σ13 (510)[001] symmetric tilt boundary of Mo (bcc)", "The resistance that Ag adds to conductors' grain boundaries"], "method": "Landauer transmission at zero bias between two semi-infinite perfect crystals, from plane-wave PAW DFT in our DFT code, in r²SCAN, PBEsol and LAK (the meta-GGA of Lebeda, Aschebrock and Kümmel), all on one structure. The junction's potential comes from a slab of 80 atoms, with about 15 Å or more of each crystal, k-points that span 38 Å or more, a Gaussian smearing of 0.1 eV and no search for lower electronic states. Each crystal's potential comes from a bulk run of its own. The plane waves fade out smoothly around 450 eV in r²SCAN, 330 eV in PBEsol and 570 eV in LAK. The conductance per area, G, is averaged over the electrons' energies at 300 K, with the atoms at rest, and is summed over 1,317 inequivalent k-points in r²SCAN, which the program refined. With G₁ and G₂ the perfect crystals' ballistic conductances, the specific resistance is 1/G − (1/G₁ + 1/G₂)/2, a formula that takes the arriving electrons' directions to be randomised. 1 fΩ m² is 10⁻¹⁵ Ω m². Those sizes and methods are of the cell with 3.95 guests per nm². The clean boundary has the same cutoffs, in its own repeat.", "structure_found_by": "The clean boundary is flat, ordered and at 0 K. 3,068 trials on interatomic potentials, ranked by the learned potential PET-MAD, proposed its forms. r²SCAN relaxed the best in a periodic bicrystal, whose boundaries are about 13 Å apart, and this is the lowest that ended soundly, or the simplest that ties with it. It was then set between two perfect crystals at r²SCAN's lattice, which were held at the offset of that bicrystal's grains, and r²SCAN relaxed the 20 Å between them again, in a slab with about 7 Å or more of each. At 1.32 guests per nm², a learned potential proposed the guest's sites, r²SCAN relaxed 6 of them, and the lowest sound one was taken. Each denser cell starts from that site in a smaller repeat, with no new search, so it needn't be the lowest form at its coverage, and whether it would form wasn't calculated. Every cell was relaxed as a bicrystal with guests at one of its two boundaries, whose grains could part and slide, and then between perfect crystals as the clean one was. The guests are an ordered array, and not a random one. The dilute guest had no moment over 0.1 μB, so no cell has spin.", "tests": "On 15 ordered grain boundaries in 11 conductors, 25 Å of each crystal in the slab changed the resistance by at most 0.5%. Relaxing a region about 10 Å thicker around each of those boundaries changed its resistance by at most 2%. As a second code, SIESTA with TBtrans repeated 200 of our smaller ordered boundaries in PBEsol, on the same structures and by the same formula. Of those, 95 had a guest, and 183 were drawn at random. It gave no result on 2 more. Our DFT code's whole resistance differed from SIESTA's by a median 1.3%, and by at most 20%. In seven null tests, in which the guest was the host's own atom in a shaken supercell, the resistance came within 1.5% of the clean boundary's, and our margin for a real change is twice that. Without the refined run, what the guests add in the main method moved by a median 0.2% of the clean boundary's resistance, and by at most 3%, in 51 cells of 19 cases. A null test at copper's coherent twin was then 3.6% off, so without that run the margin is 7% at a boundary that reflects under a tenth.", "lab_check": "We found no usable measurement of what a known amount of an impurity adds to a boundary's resistance. On elemental metals' clean boundaries this method missed its lab check, as in earlier studies, since real polycrystals resisted up to several times as much.", "the_dilute_site": {"about": "In r²SCAN, PBEsol and RPBE, on r²SCAN's structures, scaled to each method's lattice, at a fixed length and at 0 K. A negative energy favours the boundary over the guest's lowest site in the bulk. In 20 tests, twice the area moved such an energy by about 0.04 eV on average (3 to 6% of the mean size), and by 0.2 eV at most. The lab check above isn't of these energies.", "sort": "in place of Mo", "distance_from_the_boundary's_plane_A": 0.0, "segregation_energy_eV": {"r²SCAN": -1.19, "PBEsol": -1.11, "RPBE": -1.18}}, "by_coverage": [{"guests_per_nm2": 1.32, "guests'_spacing_along_their_rows_and_between_those_A": [9.3, 8.1], "doubts": ["Some of these results are doubtful; see the notes after them."], "results": {"r²SCAN": {"specific_resistance_fOhm_m2": 0.803, "conductance_per_fOhm_m2": 0.6195, "perfect_crystal's_ballistic_conductance_per_fOhm_m2": 1.23, "percent_of_channels_reflected": 49.8, "program's_estimate_of_the_k_sum's_error_in_the_conductance_percent": 0.8}, "PBEsol": {"specific_resistance_fOhm_m2": 0.768, "conductance_per_fOhm_m2": 0.6431, "perfect_crystal's_ballistic_conductance_per_fOhm_m2": 1.27, "percent_of_channels_reflected": 49.4, "program's_estimate_of_the_k_sum's_error_in_the_conductance_percent": 0.8}, "LAK": {"specific_resistance_fOhm_m2": 0.851, "conductance_per_fOhm_m2": 0.5914, "perfect_crystal's_ballistic_conductance_per_fOhm_m2": 1.19, "percent_of_channels_reflected": 50.3, "program's_estimate_of_the_k_sum's_error_in_the_conductance_percent": 0.8}}, "clean_boundary's_specific_resistance_fOhm_m2": {"r²SCAN": 0.588, "PBEsol": 0.56, "LAK": 0.625}, "added_resistance_fOhm_m2": {"r²SCAN": 0.215, "PBEsol": 0.208, "LAK": 0.226}, "added_as_percent_of_the_clean": {"r²SCAN": 37, "PBEsol": 37, "LAK": 36}, "agreement": "All 3 methods with a value have it raise the resistance, by 36% to 37%.", "in_r²SCAN": {"guest's_neighbours_within_1.25_times_its_shortest_bonds_A": {"Mo": [2.94, 2.94, 2.95, 2.95, 3.04, 3.04, 3.05, 3.05, 3.11, 3.11, 3.12, 3.12, 3.33, 3.6, 3.6]}, "widening_over_the_clean_boundary_A": 0.05, "grains'_slide_from_the_start_A": 0.01, "largest_change_in_a_distance_under_3.5_A_from_the_start_A": 0.02, "guest's_Bader_charge_e": -0.46}, "notes_on_the_results": {"doubts": ["In r²SCAN and PBEsol and LAK this cell or the clean one lacks the second, refined self-consistent run, so their difference is less sure."]}}, {"guests_per_nm2": 3.95, "guests'_spacing_along_their_rows_and_between_those_A": [3.2, 8.0], "doubts": ["Some of these results are doubtful; see the notes after them."], "results": {"r²SCAN": {"specific_resistance_fOhm_m2": 1.04, "conductance_per_fOhm_m2": 0.5401, "perfect_crystal's_ballistic_conductance_per_fOhm_m2": 1.24, "percent_of_channels_reflected": 56.3, "program's_estimate_of_the_k_sum's_error_in_the_conductance_percent": 0.8}, "PBEsol": {"specific_resistance_fOhm_m2": 0.996, "conductance_per_fOhm_m2": 0.5612, "perfect_crystal's_ballistic_conductance_per_fOhm_m2": 1.27, "percent_of_channels_reflected": 55.9, "program's_estimate_of_the_k_sum's_error_in_the_conductance_percent": 0.8}, "LAK": {"specific_resistance_fOhm_m2": 1.1, "conductance_per_fOhm_m2": 0.5162, "perfect_crystal's_ballistic_conductance_per_fOhm_m2": 1.2, "percent_of_channels_reflected": 56.8, "program's_estimate_of_the_k_sum's_error_in_the_conductance_percent": 0.8}}, "clean_boundary's_specific_resistance_fOhm_m2": {"r²SCAN": 0.588, "PBEsol": 0.56, "LAK": 0.625}, "added_resistance_fOhm_m2": {"r²SCAN": 0.454, "PBEsol": 0.436, "LAK": 0.476}, "added_as_percent_of_the_clean": {"r²SCAN": 77, "PBEsol": 78, "LAK": 76}, "agreement": "All 3 methods with a value have it raise the resistance, by 76% to 78%.", "in_r²SCAN": {"guest's_neighbours_within_1.25_times_its_shortest_bonds_A": {"Mo": [2.94, 2.94, 3.05, 3.05, 3.12, 3.12, 3.13, 3.13, 3.14, 3.14, 3.2], "Ag": [3.15, 3.15]}, "widening_over_the_clean_boundary_A": 0.17, "grains'_slide_from_the_start_A": 0.28, "largest_change_in_a_distance_under_3.5_A_from_the_start_A": 0.23, "guest's_Bader_charge_e": -0.37}, "notes_on_the_results": {"doubts": ["In r²SCAN and PBEsol and LAK this cell or the clean one lacks the second, refined self-consistent run, so their difference is less sure."]}}], "the_boundary": {"about": "In r²SCAN, for the clean boundary in the periodic bicrystal. A bond joins atoms within 3.8 Å. An atom is disturbed if its neighbours lie, as a root mean square, over a tenth of the shortest bond from their places in either grain.", "lattice_constants_A": [3.151, 3.151, 3.151], "energy_J_m2": 1.951, "excess_volume_A3_per_A2": 0.21, "repeat's_area_A2": 25.3, "the_boundary's_plane_is": "a mirror", "disturbed_atoms_per_nm2": 23.7, "net_bonds_missing_per_nm2": 11.9, "shortest_distances_A": {"bicrystal": {"Mo–Mo": 2.54}, "bulk": {"Mo–Mo": 2.73}}}, "structure_at_3.95_guests_per_nm2": {"guest's_place_among_the_atoms_between_counted_from_0": 15, "repeat_in_the_plane_A": [[3.1508, 0.0, 0.0], [-1.5754, 8.0329, 0.0]], "lower_crystal": {"fills_the_heights_below_A": 3.203, "vectors_A": [[3.1508, 0.0, 0.0], [1.5754, 8.0329, 0.0], [0.0, -3.0896, 0.6179]], "atoms_A": [["Mo", 1.641, -0.002, 6.602]]}, "atoms_between_A": [["Mo", 0.066, 7.41, 3.513], ["Mo", 0.065, 4.321, 4.127], ["Mo", 0.066, 1.229, 4.75], ["Mo", 1.64, 6.173, 5.366], ["Mo", 1.639, 3.089, 5.98], ["Mo", 1.645, -0.001, 6.606], ["Mo", 0.065, 4.941, 7.224], ["Mo", 0.063, 1.854, 7.843], ["Mo", 1.648, 6.799, 8.453], ["Mo", 1.639, 3.693, 9.051], ["Mo", 1.655, 0.618, 9.705], ["Mo", 0.05, 5.565, 10.287], ["Mo", 0.027, 2.419, 10.909], ["Mo", -1.429, 7.462, 11.53], ["Mo", 1.534, 4.28, 12.042], ["Ag", 1.784, 1.41, 13.291], ["Mo", 0.209, 6.245, 13.291], ["Mo", 2.034, 4.279, 14.54], ["Mo", -1.305, 7.462, 15.052], ["Mo", 0.39, 2.418, 15.673], ["Mo", 0.368, 5.565, 16.295], ["Mo", 1.914, 0.618, 16.877], ["Mo", 1.929, 3.692, 17.531], ["Mo", -1.23, 6.799, 18.129], ["Mo", 0.354, 1.853, 18.739], ["Mo", 0.352, 4.94, 19.358], ["Mo", 1.924, -0.001, 19.977], ["Mo", 1.929, 3.088, 20.602], ["Mo", 1.928, 6.172, 21.216], ["Mo", 0.351, 1.228, 21.833], ["Mo", 0.352, 4.32, 22.455], ["Mo", 0.352, 7.409, 23.069]], "upper_crystal": {"fills_the_heights_above_A": 23.379, "vectors_A": [[-3.1508, 0.0, 0.0], [-1.5754, -8.0329, 0.0], [0.0, 3.0896, 0.6179]], "atoms_A": [["Mo", 1.928, -0.003, 19.98]]}}, "run_times": ["r²SCAN relaxation between two leads, in our DFT code (54 atoms): 13 s on one H200.", "r²SCAN relaxation of a bicrystal and its third vector, in our DFT code, 2 runs (126 atoms): 144 to 202 s each on 32 vCPUs (AMD EPYC, Intel Xeon).", "r²SCAN relaxation between two leads, in our DFT code, 2 runs (54 to 162 atoms): 88 to 299 s each on 32 vCPUs (AMD EPYC).", "r²SCAN transmission in our DFT code, 3 runs (80 to 240 atoms): 797 to 4,449 s each on 32 vCPUs (AMD EPYC, Intel Xeon).", "PBEsol transmission in our DFT code, 3 runs (80 to 240 atoms): 815 to 3,374 s each on 32 vCPUs (AMD EPYC, AMD EPYC 9755, Intel Xeon).", "LAK transmission in our DFT code, in which at least one calculation stopped for want of memory (240 atoms): 732 s on 32 vCPUs (AMD EPYC).", "LAK transmission in our DFT code (240 atoms): 444 s on one H100.", "LAK transmission in our DFT code, 2 runs (80 atoms): 962 to 1,787 s each on 32 vCPUs (AMD EPYC 9755, Intel Xeon).", "r²SCAN relaxation of a bicrystal and its third vector, in our DFT code, 2 runs (42 atoms): 22 to 123 s each on 16 vCPUs (AMD EPYC, Intel Xeon)."]}